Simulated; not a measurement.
{"formula": "Y2CoC4", "space_group": "Ibam", "property": "magnetic ground state among collinear orders", "method": {"name": "r²SCAN", "program": "dft", "known_error": "On metals of V to Ni other than oxides and halides in our tests, it told rightly whether a magnet has a net moment or is an antiferromagnet in 82 of 96, made strong magnets' net moments 14% too large on average, and gave moments to 13 of 22 that have no magnetic order. Its competing phases and elements may have used any of our builds. Put on one zero, their energies agreed within 0.13 meV per atom in nine of ten, but about one magnetic run in fifty ended in another state."}, "notes": ["The moments are spins alone, and a site's is that within a sphere whose radius is about 0.4 of its atom's shortest bond.", "The polarisation is averaged over about 0.1 eV.", "Moments that are too large can reverse the polarisation's sign, as they do in iron.", "r²SCAN puts the magnetic metals Cr, Fe and Co too low in energy beside many of their compounds, so one that has been made can seem unstable, most of all where that element is among its competing phases.", "In our tests r²SCAN made most magnetic metals' net moments too large, a few by over half. A weak moment can be several times too large, and even a large one may not be real."], "caution": "Some of these results are doubtful; see the notes after them.", "structure": {"cell": {"a": 7.432, "b": 9.656, "c": 5.033}, "sites": [["Y", "8j", 0.1606, 0.3556, 0], ["Co", "4a", 0, 0, 0.25], ["C", "8j", 0.161, 0.6269, 0], ["C", "8j", 0.1678, 0.0795, 0]], "relaxed_in": "r²SCAN", "starting_structure": "a calculated one, made by putting other elements into a structure from the Materials Project or the Crystallography Open Database and relaxing it with the learned potential PET-OMat"}, "values": {"magnetic_order": "ferromagnetic", "kind_of_order_is_decided_in_this_method": true, "net_moment_μB_per_formula_unit": 0.79, "magnetisation_T": 0.1, "site_moments_μB": {"Co": 0.74}, "spin_polarisation_at_fermi_level_percent": 6, "list_of_orders": [{"order": "parallel spins", "energy_meV_per_magnetic_atom": 0}, {"order": "spins opposed in none of the Co–Co pairs at 2.52 Å and 1/4 at 6.09 Å", "energy_meV_per_magnetic_atom": 8.6}, {"order": "spins opposed in all of the Co–Co pairs at 2.52 Å and all at 6.09 Å (0.6 μB on Co)", "energy_meV_per_magnetic_atom": 13.8}, {"order": "spins opposed in all of the Co–Co pairs at 2.52 Å and none at 6.09 Å (0.6 μB on Co)", "energy_meV_per_magnetic_atom": 15.4}]}, "ground_state": {"method": "r²SCAN", "program": "dft", "energy_above_hull_meV_per_atom": 30}, "notes_on_the_results": {"notes": ["By their coarse meshes of k-points, the list's energies can be several meV off.", "This is the lowest state found from ten collinear starts. The list's distances and energies, per Co, are from rougher runs with fewer k-points, on the structure relaxed from parallel spins. With the two compared states relaxed and with the full k-points, the best other state of short period (spins opposed in all of the pairs at 2.52 Å and all at 6.09 Å) lies 11.9 meV per Co higher. An order that turns over less often, as with two layers up and two down, or unevenly, as with one spin in four, lies closer to parallel spins, at +8.7 meV per Co with the full k-points, but isn't counted as the best other state. The list leaves out further states, from +17.4 up."]}}